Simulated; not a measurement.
{"formula": "Cs3Na2NpS6", "space_group": "C2/m", "property": "band gap", "method": {"name": "HSE06, without phonons or spin–orbit coupling, but for the values that name the coupling", "program": "dft", "known_error": "In our three tests on gaps that end in an empty f level, HSE06 without spin–orbit coupling lay 0 to 1.1 eV above the measured optical gap."}, "notes": ["The change that spin–orbit coupling makes to the gap is from HSE06 made self-consistent with it.", "Coordinates of k are in the reciprocal axes of the conventional cell."], "values": {"band_gap_eV": 1.75, "gap_type": "direct", "valence_top_at": "zone-boundary point k = (0, 1, 0.5)", "conduction_bottom_at": "zone-boundary point k = (0, 1, 0.5)", "least_direct_gap_eV": 1.75, "band_gap_with_spin_orbit_eV": 1.41, "least_direct_gap_with_spin_orbit_eV": 1.41}, "structure": {"cell": {"a": 7.181, "b": 12.377, "c": 8.102, "beta": 106.22}, "sites": [["Cs", "2a", 0, 0, 0], ["Cs", "4g", 0, 0.3168, 0], ["Na", "4h", 0, 0.1642, 0.5], ["Np", "2d", 0, 0.5, 0.5], ["S", "4i", 0.2792, 0, 0.6931], ["S", "8j", 0.2053, 0.3556, 0.6786]], "relaxed_in": "r²SCAN+rVV10", "starting_structure": "a calculated one from the Alexandria database"}, "ground_state": {"method": "r²SCAN+rVV10", "program": "dft", "energy_above_hull_meV_per_atom": 160, "band_gap_eV": 0.5, "band_gap_with_spin_orbit_eV": 0.35, "magnetic_order": "none"}, "notes_on_the_results": {"notes": ["The coupling changes the ground state's gap by at most a third, and on average narrows its direct gaps by under a third of the least one, so the bands are taken not to be inverted by it."]}, "run_times": {"this_property": ["HSE06 single point with band energies, 3 runs (12 atoms): from 1.9 min (48 k-points, bands at 5 k-points) to 2.5 min (18 k-points, bands at 6 k-points) on 16 vCPUs, summing to 6.8 min.", "HSE06+SOC single point with band energies (12 atoms, 3×3×3 k-mesh, bands at 2 k-points): 12 min on 16 vCPUs (Intel Xeon).", "Together these used 4.9 vCPU-hours."]}}